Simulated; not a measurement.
{"formula": "RbZn3(CO3)4", "space_group": "R32", "property": "orbital make-up of the electronic states", "method": {"name": "r²SCAN, with Löwdin's projections of the states", "program": "our DFT code", "known_error": "In our tests on 61 crystals, our DFT code and VASP agreed within 0.05 eV on a centre and 1 point on a share nine times in ten, but another choice of orbitals often changes a share by 10 to 60% of itself, and typically moves a centre by 0.1 eV, or by 0.3 for an early metal's d and 0.7 for a metal's p."}, "notes": ["Our DFT code projects the states on free atoms' orbitals, made orthogonal by Löwdin's method, and our own script averages over energy, so counts and shares are approximate.", "A shell's centre is the mean energy of the middle 80% of its filled states, over all its element's atoms, and its marks are the means around their 10% and 90% points. Its count includes its share of the bonds, so a formally empty shell has one too.", "What a shell has below the lowest energy that is counted, as in the 2s bands of N, O and F, is left out, so its count can be short.", "In our tests against measurement (in arXiv:1505.05245 and arXiv:2007.11150), r²SCAN put the d states of Zn and Cd 1.6 to 3.2 eV too high.", "Energies are from the Fermi level, and states are counted down to −12 eV, or −17 for Rb 4p and Zn 3d. A shell may have gaps between its marks, so its centre is a mean and needn't be a level. Weight in a distant band can pull a mark far out, and the centre too.", "Densities of states are of both spins, and are converged to about 5%, except beside narrow peaks and in dips. Those at the Fermi level are averaged over about 0.1 eV, so beside a steep edge they take in its tail.", "The empty d shell of Rb isn't projected on, though those of Ca, Sr and Ba are. So the other atoms' figures take in part of that weight, and can read up to about a fifth higher than they would beside one of those three.", "The rest of the states lies in shells that aren't named, such as most elements' outer s, or in no orbital, as between the atoms. Most metals' empty p shells aren't projected on, so their neighbours' counts and shares take in part of that weight.", "These states are calculated without spin–orbit coupling, which would split Rb 4p.", "The remaining notes are on the crystal's structure and ground state.", "Without a U, r²SCAN can turn an insulating oxide or halide with moments into a metal.", "r²SCAN can give a metal moments that are too large, or that the real one lacks, and can choose the wrong order."], "caution": "The crystal's structure or ground state is in some doubt; see the notes after the results.", "values": {"filled_shells": {"Rb 4p": {"electrons_per_atom": 6.0, "centre_eV": -8.26, "lower_mark_eV": -8.7, "upper_mark_eV": -6.0}, "Zn 3d": {"electrons_per_atom": 9.9, "centre_eV": -4.44, "lower_mark_eV": -5.8, "upper_mark_eV": -2.9}, "C 2p": {"electrons_per_atom": 1.4, "centre_eV": -6.24, "lower_mark_eV": -7.8, "upper_mark_eV": -4.1}, "O 2p": {"electrons_per_atom": 4.8, "centre_eV": -3.51, "lower_mark_eV": -8.0, "upper_mark_eV": -0.8}}, "states_at_the_fermi_level_per_eV_per_atom": 0.29, "mean_states_per_eV_per_atom_in_ranges_from_the_fermi_level": {"−1.5 to 0 eV": 0.6, "−0.3 to 0 eV": 0.36, "0 to 0.3 eV": 0.17, "0 to 1.5 eV": 0.033}, "shares_at_the_fermi_level_percent": {"O 2p": 93, "Zn 3d": 6, "the rest": 1}, "states_at_the_fermi_level_per_eV_per_atom_of_its_element": {"Zn 3d": 0.11, "C 2p": 0.002, "O 2p": 0.45}}, "structure": {"cell": {"a": 9.555, "c": 8.353}, "sites": [["Rb", "3a", 0, 0, 0], ["Zn", "9d", 0.5443, 0, 0], ["C", "3b", 0, 0, 0.5], ["C", "9e", 0.4575, 0, 0.5], ["O", "9e", 0.5947, 0, 0.5], ["O", "9e", 0.8656, 0, 0.5], ["O", "18f", -0.0007, 0.2071, 0.7849]], "relaxed_in": "r²SCAN", "starting_structure": "a calculated one from the Alexandria database"}, "ground_state": {"method": "r²SCAN", "program": "our DFT code", "energy_above_hull_meV_per_atom": 84, "magnetic_order": "ferromagnetic", "kind_of_order_is_decided_in_this_method": false}, "notes_on_the_results": {"notes": ["Within 1.5 eV of the Fermi level the density of states, per eV and atom and averaged over about 0.1 eV, is highest (1.22) at −1.30 eV. It stays above half of that from −2.33 to −1.02 eV, which reaches beyond those 1.5 eV. Within 1.5 eV of the Fermi level it is lowest (0.000) at the upper end of that range.", "The remaining notes are on the crystal's structure and ground state.", "The magnetic order is undecided, since the lowest states are too close to rank with confidence.", "The ground state's Fermi level lies about 0.2 eV below a gap of about 4.8 eV, with 1 hole between them for every 20 atoms. A functional without exact exchange, or a high symmetry, can spread out a carrier that the real crystal traps."]}, "run_times": {"this_property": ["Our DFT code, r²SCAN single point with density of states (20 atoms, 6×6×6 k-mesh, 11×11×11 k-mesh for the density of states, spin-polarised): 1.9 min on 16 vCPUs (Intel Xeon)."]}}